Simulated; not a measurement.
{"formula": "Zn(OH)2", "space_group": "P2_12_12_1", "property": "pair of antisites", "of": {"defect": "H and O on each other's sites", "ends_as": "another defect, in which an exchanged atom lies far from the site that it was given", "charge": 0}, "method": {"name": "r²SCAN supercell, relaxed in a fixed cell", "program": "dft", "known_error": "It wasn't checked against measurement; in our tests larger cells changed it by up to 0.52 eV, and may change it by more where the two atoms aren't neighbours or leave their sites."}, "notes": ["Two nearby atoms of unlike elements, from among H and O, were exchanged in a supercell of 120 atoms that repeats every 11.0 Å, and all atoms were relaxed in the fixed cell.", "Only the neutral defect was calculated, though in a crystal with a gap a charged one may cost less.", "An element's sites are numbered in the order in which the structure lists them.", "The remaining notes are on the crystal's structure and ground state.", "The gap in r²SCAN is typically 20 to 30% too narrow, by our tests."], "structure": {"cell": {"a": 4.834, "b": 5.075, "c": 8.533}, "sites": [["Zn", "4a", 0.0717, 0.1471, 0.1238], ["O", "4a", 0.1155, 0.6176, 0.5789], ["O", "4a", 0.1759, 0.8175, 0.2238], ["H", "4a", 0.0325, 0.1391, 0.8427], ["H", "4a", 0.2487, 0.68, 0.1537]], "relaxed_in": "r²SCAN", "starting_structure": "a measured one, of the deuterated compound, from the Crystallography Open Database"}, "values": {"energy_to_exchange_two_nearby_atoms_eV": 4.91}, "ground_state": {"method": "r²SCAN", "program": "dft", "energy_above_hull_meV_per_atom": 0, "magnetic_order": "none"}, "notes_on_the_results": {"notes": ["The cheapest pair that stays exchanged is H2–O1 (1.77 Å), whose exchange takes 4.91 eV.", "The exchanged H ends 0.9 Å from the site that it was given, so the energy is that of what the swap turns into, and not of a plain pair of antisites. The distances that shorten by 0.4 Å or more, to under 3.6 Å, are 1 H–O from 2.12 to 0.98 Å, 1 H–O from 2.94 to 1.95 Å, 1 H–Zn from 3.76 to 3.07 Å, 1 H–Zn from 4.58 to 3.59 Å, 1 H–O from 3.08 to 2.63 Å, 1 H–O from 3.28 to 2.83 Å and 5 more, which may include new bonds. In all, 2 H move by 0.9 to 1.1 Å.", "The crystal's gap in r²SCAN is 3.43 eV, and the swap leaves 2.0 electrons in it, about 0.4 eV above the valence band.", "A learned potential (PET-OMat) gave DFT its first guesses, and found no other low minimum by pushing the atoms around this pair, leaving aside any in which it goes back. Also relaxed: H1–O2 (2.94 Å), 0.19 eV higher; H1–O2 (3.30 Å), 1.35 eV higher; H1–O1 (3.34 Å), 1.54 eV higher. H1–O1 (0.99 Å), H2–O2 (0.98 Å) and H1–O2 (1.75 Å) don't count, since on relaxing one of the two atoms goes back to its own site. But the exchange of H1–O1 (0.99 Å) then leaves another defect, with an atom of H 1.8 Å from the nearest H site. That takes only about 0.5 eV, on the relaxation's k-points and with no further check, so the crystal may disorder more easily than its swap suggests. Further pairs were relaxed only with that potential, which puts H2–O2 (2.95 Å) and H1–O1 (2.91 Å) higher, though it can misrank them. The relaxation kept any symmetry that the pair has, which may be all that stops its atoms from going back."]}, "run_times": {"this_property": ["The learned potential PET-OMat, relaxations of a supercell with an antisite pair, 2 runs (120 atoms): 4.3 min (5 defect positions) and 4.5 min (4 defect positions) on 16 vCPUs (AMD EPYC).", "r²SCAN relaxation in a fixed cell, 9 runs (120 atoms, 9 k-points): from 31 s (5 steps) to 1.9 min (20 steps) on 16 vCPUs (AMD EPYC), summing to 10 min.", "r²SCAN single point, 16 runs (120 atoms): from 26 s (12 k-points) to 53 s (9 k-points, spin-polarised) on 16 vCPUs (AMD EPYC), summing to 12 min.", "r²SCAN single point, 2 runs (20 atoms): 12 s (54 k-points) and 14 s (72 k-points) on 4 vCPUs (AMD EPYC).", "Together these used 8.1 vCPU-hours.", "Its runs, timed or not, include those on the perfect crystal."]}}